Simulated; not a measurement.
{"film": "amorphous In–Ga–Zn oxide (In:Ga:Zn = 5:1:3)", "defect": "an oxygen vacancy", "method": "Plane-wave PAW DFT in VASP 6.6.1, with the potentials In_d, Ga_d_GW, Zn, O and H, at 450 eV, in a periodic amorphous cell of about 72 metal atoms, made self-consistent at the one k-point (¼, ¼, ¼). Each run begins with a rough one in PBEsol, which in a charged cell gives a BRMIX warning, as it starts from neutral atoms. Every run is a single point at a structure that r²SCAN relaxed in our DFT code, in a cell that a learned potential had quenched. A defect's structure is a minimum from a search about one site. It needn't be the lowest there, nor its charge the stable one. The cell has one defect for about 100 O, and a uniform background cancels any charge. Its O are matched to the perfect film's by the least movement, which also names any vacant site, and a distance from the defect is from the nearest of that site and its H. r²SCAN and LAK are meta-GGAs, and HSE06 is a screened hybrid. A shift is a core electron's binding energy, as XPS sees it, less its element's mean in the perfect cell. An initial-state shift has no hole, and is that of the depth of r²SCAN's 1s level, for the metals too. A shift with the hole comes from the cost in total energy of taking an electron from one atom's O 1s, In 3d, Ga 2p or Zn 2p shell and out of the cell, while the valence electrons relax, without spin, and the atoms and the other core electrons are held. That cost less the 1s level's depth is set against its mean over eight O, or two atoms of that metal, drawn at random from the perfect cell, and the difference is added to the initial-state shift. A defect's cell is aligned with the perfect one on the levels of the half of the atoms that lie furthest from the defect. The atoms described are any hydroxyl's O, the nearest metal to any H on metal and, where electrons are trapped, the nearby metal or pair of metals whose spheres gain most s electrons in r²SCAN. Beside an H, those must also match the metals that hold the electrons in our DFT code. If that leaves no O or no metal, the most changed one is added, which is that within 4 Å whose 1s level the defect moves most, up or down. In, Ga and Zn count as bonded to O within 2.65, 2.35 and 2.5 Å, and to H within 2.45, 2.2 and 2.25, and H to O within 1.3.", "film's_making": "The film is modelled by 6 cubic, periodic and stoichiometric cells of 168 atoms, with no surface and no hydrogen of their own. A learned potential cooled each from a melt, at 10 K/ps from 1,900 to 700 K, at no pressure. 2 more of this film's cells were dropped for beginning to crystallise. r²SCAN relaxed the cells to zero pressure, though a cube keeps a shear stress of about 1 GPa, and aged them: it put a vacancy (neutral, and +2) or a proton at each O, or a hydride beside each metal atom, relaxed, undid that and relaxed again, and kept any form that was over 0.04 eV lower with no O–O or metal–metal bond. A wider search can still find lower ones. A sputtered or ALD film isn't made so, and its structure may differ.", "known_errors": "An initial-state shift can have the wrong sign beside a defect: in our first 450 or so defects, r²SCAN's hole added 0.4 to 1.0 eV at a hydroxyl, and took 0.3 to 1.0 eV from a metal with trapped electrons, 0.2 ± 0.1 from a hydride's metal and 0.1 ± 0.2 from an O beside a vacancy. Beside a charged defect that was alone, with no free carriers, the shifts would be roughly 0.2 eV higher for each positive charge and lower for each negative one, which can be 100% of them, and that isn't added. The few drawn atoms leave the zero of the shifts with a hole unsure by about 0.04 eV, or 8% of a shift of 0.5 eV. In five defects' cells, a cutoff of 600 eV or four k-points moved r²SCAN's shifts by at most 0.01 eV, or 2% of their mean size. Between gases, such shifts were within about 5% of those of PySCF with all electrons, though each metal had only two or three gases. No larger cell was tried, and no second code has repeated a film.", "lab_check": "Against hydroxyls' measured O 1s shifts in eight crystalline hydroxides and oxyhydroxides, r²SCAN's were 14% (0.16 eV) off on average, mostly too small, which passes our bar of 25%. LAK's and HSE06's were 12% off. In amorphous InGaZnO₄, ZnGa₂O₄ and ZnAl₂O₄, seven separations of O 1s from a metal's line, less the same in that metal's own oxide, were 92% (0.23 eV) off in r²SCAN, which misses that bar, though the sources themselves scatter by 0.1 to 0.3 eV. The shifts of metal–metal bonds in GaSe and InSe had the right sign and were 33% too small, but are too few for a test. No shift at a vacancy or a hydride was checked.", "series": "XPS shifts: oxygen vacancies in amorphous In–Ga–Zn oxide (In:Ga:Zn = 5:1:3)", "cell": {"name": "cell 6, site 78", "atoms_with_no_defect": "In40 Ga8 Zn24 O96", "side_Å": 12.89, "film's_density_g/cm³": 6.31}, "charge": "+2", "metals_about_the_vacant_site_in_the_perfect_film": "In2Zn2", "atoms_within_4_Å_of_the_defect_or_described_below,_by_their_numbers_in_this_cell,_xyz_in_Å": "the vacant site: 0.00 0.00 0.00; O 150: 0.67 -1.26 1.19; In 31: -0.29 0.90 1.85; O 117: 0.86 1.39 -1.49; Zn 61: 1.31 -0.48 -1.92; In 11: -0.27 -2.50 -0.21; O 97: -1.74 -1.53 -1.26; Zn 54: 2.23 1.60 -0.03; O 115: -2.32 0.37 1.50; O 160: 1.85 1.01 1.84; O 83: 2.78 -0.23 -0.57; Zn 51: -0.79 2.47 -1.20; Zn 67: 2.57 -0.75 1.32; O 151: -0.58 2.84 0.72; O 165: 1.28 -2.36 -1.92; In 34: -3.29 -0.26 -0.32; O 132: -2.54 1.59 -1.49; O 99: -0.64 -0.60 3.60; In 7: 0.41 -2.36 3.04; O 143: -0.92 -3.37 1.73", "about_this_form": ["A wider search in r²SCAN has since found a lower form at this site and charge.", "The film doesn't go back once this defect is undone, so its changes include a lasting rearrangement."], "atoms": [{"line": "O 1s of atom 165", "is": "the most changed O within 4 Å", "neighbours_(and_how_many_O_each_metal_has)": "Zn at 1.89 Å (4 O), Zn at 2.01 Å (4 O), Zn at 2.02 Å (4 O), In at 2.31 Å (5 O)", "from_the_defect_Å": 3.3, "in_the_perfect_film": "Zn at 1.90 Å (4 O), Zn at 1.94 Å (4 O), Zn at 1.95 Å (4 O), In at 2.64 Å (6 O)", "moved_from_there_Å": 0.35, "initial-state_shift_in_r²SCAN_eV": -0.19, "of_which_the_change_from_the_perfect_film_eV": 0.37, "shift_with_the_hole_eV": {"r²SCAN": -0.24, "LAK": -0.28, "HSE06": -0.28}}, {"line": "In 3d of atom 31", "is": "the most changed metal within 4 Å", "neighbours": "O at 2.14, 2.14, 2.14, 2.26, 2.33 and 2.45 Å; nearest metal Zn at 3.06 Å", "from_the_defect_Å": 2.08, "in_the_perfect_film": "O at 2.09, 2.10, 2.20, 2.23, 2.30 and 2.35 Å; nearest metal Zn at 2.91 Å", "moved_from_there_Å": 0.01, "initial-state_shift_in_r²SCAN_eV": 0.36, "of_which_the_change_from_the_perfect_film_eV": 0.4, "shift_with_the_hole_eV": {"r²SCAN": 0.27, "LAK": 0.3, "HSE06": 0.29}}], "other_atoms_within_4_Å": {"columns": "the atom (and its neighbours), its distance from the defect in Å, its initial-state shift in r²SCAN, and the change in that from the perfect film, in eV", "rows": ["O 150 (In3Zn) 1.85 0.11 0.23", "O 117 (InZn3, was InZn2) 2.21 0.19 0.18", "Zn 61 (4 O) 2.37 -0.11 0.14", "In 11 (5 O, was 6 O) 2.52 -0.09 0.32", "O 97 (In3) 2.64 -0.37 0.21", "Zn 54 (4 O) 2.75 0.11 0.07", "O 115 (In3Zn) 2.79 0.46 0.36", "O 160 (In2Zn2) 2.80 0.14 0.06", "O 83 (GaZn3) 2.84 -0.22 -0.23", "Zn 51 (4 O) 2.86 -0.16 -0.11", "Zn 67 (4 O) 2.98 -0.08 0.04", "O 151 (In3Zn) 2.99 0.21 -0.10", "In 34 (6 O) 3.31 0.21 0.05", "O 132 (In3Zn) 3.35 0.30 0.01", "O 99 (In2Zn2) 3.70 0.34 0.21", "In 7 (5 O, was 6 O) 3.87 0.09 0.09", "O 143 (In4, was In3Zn) 3.90 -0.17 0.11"]}, "initial-state_shifts_in_r²SCAN_of_the_cell's_95_O": {"mean_change_from_the_perfect_film_of_the_11_within_4_Å_eV": 0.13, "greatest_eV": {"here": 0.72, "at_the_same_sites_in_the_perfect_film": 0.65}, "number_over_+0.8_eV": {"here": 0, "at_the_same_sites_in_the_perfect_film": 0}}, "rough_addition_to_the_shifts_beside_the_defect_if_it_were_alone,_with_no_background_or_free_carriers,_as_a_point_charge_in_the_film's_calculated_static_permittivity_eV": 0.36, "mean_seconds_for_one_hole_on_16_vCPUs,_with_the_last_two_starting_from_r²SCAN's_orbitals": {"the start in PBEsol": 306, "r²SCAN": 448, "LAK": 539, "HSE06": 2671}, "run_times": ["r²SCAN ground state, with core levels and field gradients, in VASP, 2 runs (167 to 168 atoms): 617 to 766 s each on 16 vCPUs (AMD EPYC).", "single points with a core hole in r²SCAN, then LAK, then HSE06, in VASP, 2 runs (167 atoms): 3,425 to 4,506 s each on 16 vCPUs (AMD EPYC, Intel Xeon).", "LAK ground state, with core levels and field gradients, in VASP (167 atoms): 776 s on 16 vCPUs (AMD EPYC).", "HSE06 ground state, with core levels and field gradients, in VASP (167 atoms): 2,622 s on 16 vCPUs (Intel Xeon)."]}